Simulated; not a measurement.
{"material": "amorphous Bi₆₁La₂₅Si₁₄ oxide", "family": "optical oxide films and glasses", "design": {"base": "Bi", "second": "La", "second_percent": 25, "third": "Si", "third_percent": 14, "fourth": null, "fourth_percent": 0}, "nominal_atomic_percent": {"Bi": 23.74, "La": 9.73, "O": 61.09, "Si": 5.45}, "method": "One cell of this glass, which learned potentials quenched from the melt and DFT then relaxed. One cell's values scatter about the glass's. Springs kept the hot anions from pairing. So fast a quench leaves more disorder than a real glass has, and the composition may really crystallise or unmix. VASP then calculated the cells in r²SCAN+rVV10 at one k-point, without spin. A cell counts as relaxed if no force is over 0.15 eV/Å. A learned potential proposes how the ions follow a strain or a field, and directions in which it slides are pinned. That can leave one cell's modulus a fifth too high. The moduli are Voigt's averages, an upper bound. Neighbours are counted within 1.32 times the cation's usual distance to its three nearest anions, and their means are over the cations. The mean bond length averages each kind of bond's median. The formation energy is from the elements' crystals and molecules, whose runs had their own cutoff and k-meshes, with no correction. The electrons' responses are plain r²SCAN's. The spectrum is of independent electrons on a finer mesh, with the empty bands raised by HSE06's shift. Tauc's line is fitted where α is 30,000 to 200,000 per cm, and no gap is given where it ends well below the cells' lowest transitions. The index is at 633 nm, from ε∞ in a finite field, with that spectrum's dispersion.", "check_against_measurements": {"summary": "Against measurements on dense films and bulk glasses of oxides and oxynitrides, this method's mean error, and its root-mean-square error in a change, were: density 1% low and 5% (45 cases); Young's modulus 18% low and 21% (29 cases); index 1% high and 3% (34 cases); dielectric constant κ 3% low and 37% (76 cases); Tauc gap 13% low and 23% (31 cases, and 1 with no value). Over amorphous materials of all sorts, they were 1% high and 2% for 50 bond lengths, and 1% high and 13% for 53 coordination numbers. No formation energy or thermal conductivity was compared.", "properties": {"density": {"bar": "met", "least_change_taken_as_resolved": "12%"}, "Young's modulus": {"bar": "missed, with an error in a change of 21% (23% among films), against a bar of 11% and 64% for predicting no change", "least_change_taken_as_resolved": "26%"}, "refractive index": {"bar": "missed, with an error in a change of 4.1% among films, against a bar of 3.5% and 19% for predicting no change", "least_change_taken_as_resolved": "7%"}, "dielectric constant κ": {"bar": "missed, with an error in a change of 37% (45% among films), against a bar of 15% and 90% for predicting no change", "least_change_taken_as_resolved": "57%"}, "Tauc gap": {"bar": "missed, with an error in a change of 23%, against a bar of 9% and 39% for predicting no change", "least_change_taken_as_resolved": "26%"}, "mean bond length": {"bar": "missed, with an error in a change of 2.7% among films, against a bar of 2% and 22% for predicting no change", "least_change_taken_as_resolved": "4%"}, "mean coordination number": {"bar": "missed, with an error in a change of 13% (15% among films), against a bar of 10% and 69% for predicting no change", "least_change_taken_as_resolved": "17%"}}}, "atoms_in_the_cell": {"Bi": 24, "La": 10, "O": 63, "Si": 6}, "density_g_per_cm3": 7.369, "youngs_modulus_gpa": 54.901, "mean_coordination": 5.375, "mean_bond_length_angstrom": 2.277, "formation_energy_ev_per_atom": -2.215, "bulk_modulus_gpa": 47.27, "shear_modulus_gpa": 21.012, "failures": [], "structure_from_the_learned_potential": {"cubic_cell_side_angstrom": 12.123, "positions_angstrom": {"Bi": [[8.694, 8.101, 6.46], [4.073, 9.198, 6.571], [5.283, 1.466, 7.323], [11.204, 3.987, 8.843], [11.453, 4.574, 5.272], [11.389, 10.012, 5.485], [10.784, 9.994, 9.124], [9.721, 1.089, 6.918], [6.493, 5.254, 8.527], [5.519, 10.938, 0.958], [6.037, 8.072, 3.859], [7.445, 3.481, 5.759], [4.189, 7.166, 0.559], [11.02, 3.744, 1.077], [12.073, 7.593, 2.665], [8.452, 0.768, 1.339], [7.165, 5.22, 0.157], [5.505, 2.54, 1.919], [0.663, 7.32, 7.124], [2.193, 4.64, 1.943], [7.675, 2.114, 10.285], [11.5, 0.924, 10.441], [3.702, 0.344, 4.513], [8.899, 6.097, 3.01]], "La": [[1.503, 0.183, 7.378], [1.874, 0.7, 1.244], [2.97, 3.679, 10.879], [2.585, 10.062, 10.008], [11.697, 1.458, 4.103], [2.856, 4.151, 6.273], [0.484, 6.575, 11.057], [7.566, 11.273, 4.536], [5.886, 8.56, 10.005], [8.379, 8.988, 0.879]], "O": [[10.73, 7.754, 6.013], [5.394, 3.491, 6.487], [7.576, 4.214, 10.251], [4.496, 9.767, 8.694], [2.801, 6.557, 7.004], [10.298, 3.045, 6.192], [3.411, 4.757, 8.764], [7.209, 6.804, 2.001], [1.364, 10.745, 0.047], [3.142, 11.058, 6.003], [0.719, 9.632, 7.051], [2.541, 1.369, 11.17], [4.157, 1.013, 1.771], [7.725, 5.313, 6.732], [11.968, 1.946, 8.598], [9.758, 2.344, 10.597], [8.401, 6.814, 11.606], [6.596, 9.781, 2.785], [0.941, 3.298, 5.047], [3.64, 8.187, 4.481], [7.019, 2.194, 0.323], [9.214, 0.809, 4.922], [3.315, 5.46, 4.465], [1.18, 7.076, 5.029], [7.745, 6.963, 9.074], [11.64, 0.069, 6.112], [3.645, 8.599, 11.337], [10.883, 10.239, 0.52], [9.943, 7.582, 1.991], [6.022, 9.407, 5.638], [7.502, 11.371, 0.254], [10.434, 6.571, 9.788], [4.795, 2.084, 10.144], [0.033, 9.068, 10.595], [0.555, 8.252, 0.746], [7.689, 2.306, 7.484], [2.533, 5.77, 0.049], [6.928, 0.616, 2.692], [5.486, 6.362, 11.223], [0.432, 11.385, 9.27], [3.295, 1.685, 6.21], [9.283, 10.185, 6.234], [2.189, 6.976, 2.66], [10.939, 3.443, 3.146], [8.173, 7.952, 4.444], [0.334, 4.897, 7.246], [11.515, 0.284, 1.968], [4.419, 11.575, 11.133], [9.065, 8.866, 10.315], [4.154, 3.845, 0.889], [0.032, 5.547, 1.327], [4.872, 6.95, 8.518], [5.995, 0.554, 5.602], [2.21, 7.168, 9.425], [9.068, 4.721, 1.344], [9.352, 10.905, 2.499], [0.547, 4.354, 10.304], [3.232, 0.219, 8.958], [11.869, 9.921, 2.927], [9.946, 11.743, 9.873], [1.75, 0.659, 3.705], [1.221, 2.944, 1.01], [6.176, 9.058, 0.113]], "Si": [[10.92, 10.904, 2.065], [0.205, 9.649, 12.122], [2.656, 6.931, 4.239], [3.332, 6.377, 8.544], [3.855, 0.781, 10.367], [9.001, 7.227, 10.139]]}}, "structure_relaxed_by_dft": {"cubic_cell_side_angstrom": 11.954, "positions_angstrom": {"Bi": [[8.581, 7.657, 6.422], [4.047, 8.917, 6.651], [5.298, 1.637, 6.952], [10.481, 4.047, 8.904], [11.208, 4.742, 5.196], [11.299, 9.946, 5.46], [10.683, 9.97, 8.95], [9.696, 0.89, 6.968], [6.706, 4.861, 7.813], [5.426, 10.795, 1.152], [5.927, 7.837, 3.909], [8.071, 3.126, 5.177], [3.968, 7.247, 0.675], [10.808, 3.609, 1.065], [11.806, 7.456, 2.672], [8.385, 0.697, 1.299], [6.97, 5.052, 0.172], [5.578, 2.517, 2.23], [0.729, 7.189, 7.121], [2.11, 4.555, 2.099], [7.335, 1.971, 10.153], [11.255, 1.137, 10.335], [3.671, 11.806, 4.45], [8.736, 6.009, 2.933]], "La": [[1.496, 0.338, 7.308], [1.965, 0.654, 1.234], [3.762, 4.025, 10.768], [2.539, 10.117, 9.948], [11.757, 1.667, 3.927], [3.252, 4.039, 5.582], [0.608, 6.309, 10.89], [7.552, 10.924, 4.569], [5.765, 8.067, 9.833], [8.184, 8.831, 0.746]], "O": [[10.742, 7.758, 6.069], [5.553, 3.293, 5.58], [6.942, 4.064, 9.923], [4.51, 9.558, 8.652], [2.639, 5.99, 6.85], [10.156, 3.081, 5.997], [4.03, 4.129, 8.058], [6.961, 6.622, 1.938], [1.347, 10.508, 0.163], [3.06, 10.784, 6.285], [0.492, 9.863, 7.242], [2.553, 1.913, 11.119], [4.092, 1.096, 2.234], [8.238, 5.521, 6.193], [11.5, 2.06, 8.426], [9.426, 2.575, 10.428], [7.985, 6.735, 11.304], [6.436, 9.573, 2.78], [1.004, 3.589, 4.876], [3.685, 8.588, 4.135], [6.917, 2.164, 0.392], [8.751, 1.056, 4.965], [3.614, 5.924, 4.274], [1.373, 7.466, 5.045], [7.736, 6.748, 8.744], [11.505, 0.346, 5.925], [3.179, 8.213, 10.993], [10.691, 10.08, 0.427], [9.735, 7.491, 1.834], [6.02, 9.094, 5.773], [7.338, 11.163, 0.213], [10.274, 6.478, 9.732], [4.964, 1.972, 10.18], [0.175, 8.915, 10.353], [0.388, 7.992, 0.696], [7.623, 2.741, 7.277], [2.492, 5.549, 0.235], [6.835, 0.484, 2.661], [5.142, 6.123, 11.208], [0.431, 11.438, 9.317], [3.324, 1.545, 5.863], [9.394, 10.52, 6.365], [2.079, 7.105, 2.58], [10.4, 3.466, 3.212], [8.172, 7.978, 4.345], [11.813, 5.218, 7.234], [11.365, 0.262, 1.937], [3.901, 11.623, 11.337], [8.798, 8.755, 10.159], [4.231, 3.791, 1.16], [0.044, 5.362, 1.423], [4.831, 6.615, 8.2], [5.907, 0.241, 5.548], [2.513, 5.782, 9.47], [8.936, 4.735, 1.173], [9.219, 10.719, 2.471], [11.821, 4.172, 10.506], [3.157, 0.421, 8.957], [11.723, 9.691, 2.826], [9.731, 11.808, 9.575], [1.736, 0.362, 3.703], [0.993, 2.7, 1.759], [5.783, 8.909, 0.096]], "Si": [[10.786, 10.71, 1.997], [0.187, 9.418, 11.916], [2.717, 7.272, 4.08], [3.49, 5.68, 8.192], [3.695, 0.991, 10.38], [8.82, 7.131, 9.938]]}}, "run_times": ["melt and quench on the learned potential PET-MAD-S 1.6 (with VASP's single points, to correct its pressure), 6 runs (98 to 103 atoms): 7,424 to 17,188 s each on 4 vCPUs (AMD EPYC).", "r²SCAN+rVV10 relaxation in VASP, 6 runs (98 to 103 atoms): 932 to 4,148 s each on 16 vCPUs (AMD EPYC, Intel Xeon).", "r²SCAN response to a field in VASP, with no result: 13,795 s on 16 vCPUs (AMD EPYC).", "r²SCAN+rVV10 elastic constants in VASP, 6 runs (98 to 103 atoms): 1,102 to 3,177 s each on 16 vCPUs (AMD EPYC, Intel Xeon).", "HSE06 levels in VASP, 4 runs (98 to 103 atoms): 278 to 548 s each on 16 vCPUs (AMD EPYC).", "r²SCAN optical spectrum in VASP, 4 runs (98 to 103 atoms): 626 to 2,550 s each on 16 vCPUs (AMD EPYC, Intel Xeon).", "r²SCAN response to a field in VASP, 3 runs (98 to 103 atoms): 2,321 to 2,502 s each on 16 vCPUs (AMD EPYC).", "r²SCAN response to a field in VASP (again, by damped steps, as the Born charges had missed their sum rule) (98 atoms): 2,829 s on 16 vCPUs (AMD EPYC).", "r²SCAN+rVV10 force constants in VASP, 3 runs (98 to 103 atoms): 750 to 1,013 s each on 16 vCPUs (AMD EPYC)."]}